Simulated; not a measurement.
{"formula": "C8HKN4O2", "space_group": "P2_1/c", "property": "relaxed structure and formation energy", "method": {"name": "r²SCAN+rVV10", "program": "dft", "known_error": "On molecular and organic crystals with hydrogen in our tests, none with a Hubbard U, it put 14 formation energies 0.1 eV per atom below their measured enthalpies, and made volumes 5% too small, on average. Its competing phases and elements may have used any of our builds. Put on one zero, their energies agreed within 0.13 meV per atom in nine of ten, but about one magnetic run in fifty ended in another state."}, "notes": ["A learned potential took the relaxation's first steps, and DFT finished it. No distortion of lower symmetry was looked for, except any that an order of spins or orbitals brings, so the crystal may be unstable against one.", "The hull is built from a list of measured and predicted phases of these elements, in the same method. Most of those were relaxed by a learned potential and then loosely by DFT, which in a few left the potential's cell as it was.", "An organic compound can lie far above the hull and still keep, since its bonds change only over high barriers.", "The groups are judged by their atoms' distances, and leave out bonds to metals.", "A label such as C1 counts that element's sites, in the structure's order.", "The formation energy is relative to bcc K, graphite, O₂ molecules, N₂ molecules and H₂ molecules.", "Our list of phases has no other structure of this formula, so none was compared.", "The gap in r²SCAN+rVV10 is typically 20 to 30% too narrow, by our tests."], "structure": {"cell": {"a": 4.007, "b": 9.324, "c": 21.457, "beta": 95.96}, "sites": [["K", "4e", 0.1535, 0.1122, 0.402], ["C", "4e", 0.1754, 0.1232, 0.2211], ["C", "4e", 0.2693, 0.5164, 0.4387], ["C", "4e", 0.3194, 0.1986, 0.6552], ["C", "4e", 0.3323, 0.7319, 0.9609], ["C", "4e", 0.3456, 0.0558, 0.172], ["C", "4e", 0.3756, 0.5926, 0.6676], ["C", "4e", 0.3915, 0.6512, 0.4219], ["C", "4e", 0.4387, 0.1609, 0.1311], ["O", "4e", 0.0581, 0.0664, 0.2651], ["O", "4e", 0.3568, 0.0807, 0.6326], ["N", "4e", 0.1622, 0.2294, 0.7072], ["N", "4e", 0.17, 0.0967, 0.9494], ["N", "4e", 0.2728, 0.6422, 0.9956], ["N", "4e", 0.3928, 0.7166, 0.6639], ["H", "4e", 0.0652, 0.1511, 0.7331]], "relaxed_in": "r²SCAN+rVV10", "before_relaxation": {"source": "a calculated one from the Materials Cloud three-dimensional crystals database, as copied in the data set Massive Atomic Diversity", "space_group": "P2_1/c", "cell": {"a": 4.287, "b": 9.241, "c": 21.352, "beta": 95.61}, "sites": [["K", "4e", 0.1429, 0.1107, 0.4024], ["C", "4e", 0.1696, 0.12, 0.2185], ["C", "4e", 0.2741, 0.514, 0.4384], ["C", "4e", 0.3201, 0.2001, 0.6538], ["C", "4e", 0.3321, 0.732, 0.9601], ["C", "4e", 0.3391, 0.0519, 0.1705], ["C", "4e", 0.372, 0.5977, 0.6659], ["C", "4e", 0.3923, 0.6494, 0.4216], ["C", "4e", 0.4367, 0.1584, 0.1305], ["O", "4e", 0.0483, 0.062, 0.2619], ["O", "4e", 0.3576, 0.0805, 0.631], ["N", "4e", 0.1639, 0.2309, 0.7052], ["N", "4e", 0.1787, 0.1003, 0.9499], ["N", "4e", 0.271, 0.6411, 0.995], ["N", "4e", 0.3953, 0.7233, 0.6614], ["H", "4e", 0.0652, 0.1501, 0.7303]]}}, "values": {"formation_energy_eV_per_atom": -0.195, "energy_above_hull_meV_per_atom": 300, "cohesive_energy_eV_per_atom": 5.81, "band_gap_eV": 1.57, "gap_is_direct": false, "least_direct_gap_eV": 1.72, "density_g_per_cm3": 1.87, "volume_Å3_per_atom": 12.46, "magnetic_order": "none", "covalent_groups_of_non_metals_per_formula_unit": {"C8HN4O2": 1}, "dimensions_of_bonding": 3, "is_polar": false, "nearest_neighbours_Å": {"N–H": 1.02, "C–N": 1.16, "C–O": 1.22, "C–C": 1.39, "K–O": 2.77}, "neighbours": {"K": "3 O (1 at 2.77, 1 at 2.82 and 1 at 2.95 Å) and 6 N at 2.90 to 3.11 Å", "C1 and C3": "1 O at 1.22 Å, 1 N at 1.37 to 1.41 Å and 1 C at 1.45 to 1.50 Å", "C2, C4 and C6": "1 N at 1.16 Å and 1 C at 1.39 to 1.41 Å (N–C–C 175 to 178°)", "C5 and C7": "3 C at 1.39 to 1.45 Å", "C8": "3 C (2 at 1.39 and 1 at 1.50 Å)", "O1": "1 C at 1.22 Å and 1 K at 2.95 Å", "O2": "1 C at 1.22 Å and 2 K at 2.77 and 2.82 Å", "N1": "1 H at 1.02 Å and 2 C at 1.37 and 1.41 Å (C–N–C 112°)", "N2": "1 C at 1.16 Å and 1 K at 2.90 Å", "N3": "1 C at 1.16 Å and 3 K (1 at 2.93, 1 at 3.02 and 1 at 3.11 Å)", "N4": "1 C at 1.16 Å and 2 K at 2.90 and 2.95 Å", "H": "1 N at 1.02 Å, facing 1 O at 2.09 Å (N–H···O 144°)"}, "lowest_mixture_of_other_formulas": [{"formula": "C", "share_of_atoms": 0.41}, {"formula": "K2C3O3N3H", "space_group": "Cmcm", "share_of_atoms": 0.281, "formation_energy_eV_per_atom": -1.063}, {"formula": "N2", "space_group": "P4_2/mnm", "share_of_atoms": 0.172, "formation_energy_eV_per_atom": -0.047, "structure_is_from": "the Materials Project"}, {"formula": "KHCO3", "space_group": "P-1", "share_of_atoms": 0.094, "formation_energy_eV_per_atom": -1.664, "structure_is_from": "the Materials Project"}, {"formula": "NH4CH2O2N", "space_group": "Ibam", "share_of_atoms": 0.043, "formation_energy_eV_per_atom": -0.731, "structure_is_from": "the Materials Project"}], "energy_above_that_mixture_meV_per_atom": 300}, "measured": ["Measured at an unlisted temperature: a = 4.161 Å, b = 9.391 Å, c = 21.571 Å and β = 95.02° (Tafeenko et al., Acta Crystallographica C, 2003; COD 2013567). The relaxed volume is 5.0% smaller. In the measured cell, the relaxed fractional coordinates put every atom but H within 0.06 Å of its measured place, and every H within 0.24 Å. A measured place of H is often rough, above all where it was found with X-rays, which hardly see H and put it too near the atom that it is bonded to."], "notes_on_the_results": {"notes": ["No moments survive from a start with parallel spins.", "The band gap is indirect, from the zone-boundary point k = (0.5, 0, 0) to Γ. The least direct gap lies at Γ. Here k is in the reciprocal axes of the conventional cell."]}, "run_times": {"relaxation_and_ground_state": ["The learned potential PET-MAD, first guess at the structure, which DFT may not use (64 atoms): 15 s on 4 vCPUs (AMD EPYC).", "r²SCAN+rVV10 single point, 2 runs (64 atoms): 22 s (12 k-points, spin-polarised) and 25 s (48 k-points) on 16 vCPUs (Intel Xeon).", "r²SCAN+rVV10 relaxation, 2 runs (64 atoms, 12 k-points): 12 s (2 steps) and 40 s (10 steps) on 16 vCPUs (Intel Xeon).", "r²SCAN+rVV10 single point with band energies, 3 runs (64 atoms, 12 k-points): from 16 s (bands at 20 k-points) to 28 s (bands at 50 k-points) on 16 vCPUs (Intel Xeon), summing to 67 s.", "Together these used 45 vCPU-minutes."]}}